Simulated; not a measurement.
{"formula": "NiCo4VS8", "space_group": "R3m", "property": "band gap", "method": {"name": "HSE06, without phonons or spin–orbit coupling", "program": "dft", "known_error": "In our tests on 44 magnetic insulators of 3d metals, HSE06 missed the measured gap, mostly an edge of absorption, by 0.7 eV on average, and was usually too wide."}, "notes": ["Whether the gap is direct is judged in the zone of the magnetic cell, which is twice as large as the crystal's primitive cell and folds its bands.", "HSE06 can open a false gap in a magnetic chalcogenide, pnictide or intermetallic compound of V, Cr, Fe, Co or Ni that is really a metal, or make a real gap far too wide: in one of our tests three times the measured one.", "The remaining notes are on the crystal's structure and ground state.", "r²SCAN's large moments can open a gap in a chalcogenide or pnictide of Fe, Co or Ni that is really a metal, as FeSe is, though a real gap may also be over twice as wide.", "r²SCAN can choose the wrong magnetic order, or give one to a crystal that really has none."], "caution": "The crystal's structure or ground state is in some doubt; see the notes after the results.", "structure": {"cell": {"a": 6.792, "c": 15.789}, "sites": [["Ni", "3a", 0, 0, 0], ["Co", "3a", 0, 0, 0.2437], ["Co", "9b", 0.1697, 0.8303, 0.4551], ["V", "3a", 0, 0, 0.6521], ["S", "3a", 0, 0, 0.3834], ["S", "3a", 0, 0, 0.864], ["S", "9b", 0.1661, 0.8339, 0.7149], ["S", "9b", 0.1839, 0.8161, 0.2041]], "relaxed_in": "r²SCAN", "starting_structure": "a calculated one from the Alexandria database"}, "values": {"band_gap_eV": 0.53, "gap_type": "indirect", "least_direct_gap_eV": 0.64}, "ground_state": {"method": "r²SCAN", "program": "dft", "energy_above_hull_meV_per_atom": 29, "band_gap_eV": 0.15, "magnetic_order": "antiferromagnetic", "kind_of_order_is_decided_in_this_method": false}, "notes_on_the_results": {"notes": ["The remaining notes are on the crystal's structure and ground state.", "The magnetic order is undecided, since the states that were compared may fill their orbitals differently."]}, "run_times": {"this_property": ["HSE06 single point with band energies, 2 runs (28 atoms, 24 k-points, spin-polarised): 5.1 min (bands at 6 k-points) and 5.3 min (bands at 5 k-points) on 16 vCPUs (AMD EPYC).", "PBEsol+U single point, 4 runs (28 atoms, 8 k-points, spin-polarised): 16 to 26 s each on 4 vCPUs (AMD EPYC), summing to 90 s.", "PBEsol+U search for the lowest filling of the orbitals (28 atoms, 8 k-points, spin-polarised, light settings): 4.2 min on 4 vCPUs (AMD EPYC).", "HSE06 single point with band energies (28 atoms, 24 k-points, bands at 6 k-points, spin-polarised): 43 min on 16 vCPUs (AMD EPYC).", "Together these used 15 vCPU-hours."]}}